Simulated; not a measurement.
{"material": "amorphous SiO₂/largely crystalline HfO₂ with an oxide layer of 75% Ag and 25% Mo", "family": "dipole layers between amorphous silica and largely crystalline hafnia", "design": {"dopant": "Mo", "codopant": "Ag", "share": 75}, "added_cations_1e14_per_cm2": {"Ag": 5.44, "Mo": 1.81}, "method": "Learned potentials made this structure. NEP89 quenched the two films, and PET-MAD relaxed them, and then, with every mass set to 25 u, melted the middle of the stack at 5000 K, held it at 3200 K for 4.5 ps, cooled it to 1400 K in 9 ps and then to 100 K, and relaxed it. r²SCAN at 500 eV (PAW, Γ point, dipole correction) then relaxed it for up to 12 steps, towards 0.12 eV/Å. Atoms tagged 0 stayed where the potentials put them, and those tagged 2 moved as one body. The undoped stacks' and crystalline oxides' values were calculated beforehand in the DFT code, with the same PAW files. A threshold shift is the vacuum step of a blank, which is the same stack with a layer of HfO₂, less this stack's.", "check_against_measurements": "This method missed its check: for six elements, differences between mean shifts were 0.32 V off, where 0.25 was allowed and predicting no change gives 0.44. That supports a large change's direction, and not its size. The other quantities are unchecked. No measured shift was compared for Ag. No measured shift was compared for Mo.", "limits": "There is no silicon channel, gate metal or fixed charge, and the layer was put at the interface by hand. The potentials have no explicit long-range electrostatics. PET-MAD's energies favour large dipoles more than r²SCAN's do, so it probably exaggerates differences between layers. The slab's free faces can set its gap. The melt's height is fixed by an assumed volume for each oxide, which the added thickness mostly repeats.", "note": "This is one small glass. Its step scatters from glass to glass by 0.6 to 1.2 V, depending on the layer, so only the mean of many is a prediction. A state's shares are as the DFT code divides it among the atoms, and another division would give other shares.", "zero_of_the_shifts": "The blank only adds HfO₂ to HfO₂, which should shift nothing, yet its vacuum step lies 0.26 ± 0.05 V from that of the stack with no layer, for an unknown cause. So the zero of these shifts is unsure by about that much, and those from the blank were mostly more negative than the measured ones.", "threshold_shift_of_all_cells_V": {"mean": -0.892, "standard_error": 0.084, "cells": 124, "mean_from_the_stack_with_no_layer": -0.617}, "r2SCAN": {"vacuum_step_hafnia_less_silica_eV": -0.854, "slab_gap_eV": 1.771, "highest_filled_state_shares": {"O": 0.43, "Si": 0.02, "Hf": 0.0, "Ag": 0.54, "Mo": 0.01}, "lowest_empty_state_shares": {"O": 0.38, "Si": 0.0, "Hf": 0.03, "Ag": 0.02, "Mo": 0.58}, "threshold_shift_V": -0.806, "largest_force_left_eV_per_angstrom": 0.213, "dopants": {"Ag": {"effective_coordination_number": 4.07, "oxygen_bond_angstrom": 2.365, "share_of_its_oxygens_on_Si": 0.26, "share_of_its_oxygens_on_Hf": 0.7}, "Mo": {"effective_coordination_number": 4.09, "oxygen_bond_angstrom": 1.798, "share_of_its_oxygens_on_Si": 0.0, "share_of_its_oxygens_on_Hf": 0.78}}, "Si_O_Si_bridges": 46, "oxygens_on_one_Si": 4, "O_O_bonds": 0}, "structure_from_the_learned_potentials": {"cell_angstrom": [10.5, 10.5, 29.0], "elements": "O O O O O O Si O O O O Si O Si O O O O O O Si Si O O O Si O O Si Si O O Si O O O Si Si O O O Si O Si O Si O O O O O Si Si Si O O Si Si O Si O Si O Si O O O Si O O O Si O Hf Hf O O Hf O Hf Hf O O Hf O O Hf O O O O O Hf Hf Hf O O O O O O Hf O Hf O O O Hf O Hf O Hf Hf Hf O O Hf O O O O O O Hf O O O O O O O O Hf O O O Hf Hf O O Hf Hf O O O Ag O O Mo Ag O O Ag O O O Ag O Mo Ag Ag", "tags": "01110010100100101010101110010100001011001011010001100111001001001101110112221122112222222111111122212222122211122111112121111222112112212122211111111111111111111", "positions_angstrom": [[5.513, 0.102, 5.545], [9.613, 0.606, 9.797], [10.455, 6.388, 12.238], [6.222, 7.154, 10.422], [1.048, 9.253, 6.309], [4.401, 6.578, 8.434], [4.324, 3.66, 9.659], [0.268, 1.223, 5.504], [2.264, 0.749, 13.465], [9.171, 1.807, 7.49], [7.974, 6.078, 5.376], [5.626, 2.664, 12.03], [6.774, 4.021, 6.354], [9.333, 6.546, 8.118], [7.061, 3.245, 11.868], [2.059, 8.61, 8.623], [9.715, 8.808, 11.144], [5.366, 3.629, 8.436], [9.552, 6.638, 9.721], [2.837, 3.448, 8.996], [5.113, 7.683, 9.376], [8.251, 4.642, 6.155], [4.23, 4.964, 10.667], [7.652, 7.076, 12.711], [4.632, 3.727, 12.978], [6.03, 10.327, 8.56], [4.247, 4.987, 6.392], [6.297, 0.098, 10.12], [10.263, 1.562, 8.643], [2.428, 8.714, 10.172], [8.074, 7.434, 7.563], [4.642, 2.486, 6.137], [9.298, 1.867, 5.87], [9.106, 3.44, 5.433], [8.049, 0.074, 11.991], [2.879, 0.58, 6.044], [6.438, 10.438, 11.741], [1.095, 5.191, 12.302], [4.71, 0.629, 8.019], [7.489, 8.835, 5.449], [8.324, 7.763, 15.714], [4.408, 0.924, 6.429], [1.479, 7.56, 10.769], [1.688, 0.776, 11.965], [7.22, 0.104, 7.506], [4.141, 5.182, 12.279], [5.75, 8.758, 8.322], [9.016, 5.047, 7.544], [2.831, 7.26, 6.488], [1.9, 2.176, 11.181], [2.159, 10.109, 10.937], [1.318, 0.357, 6.425], [1.547, 7.996, 7.215], [1.587, 3.296, 10.047], [2.629, 5.503, 12.829], [1.288, 4.692, 10.78], [7.268, 7.373, 6.13], [4.265, 6.544, 6.812], [5.927, 9.006, 12.281], [5.257, 3.793, 6.823], [1.049, 0.831, 7.962], [6.248, 7.408, 12.054], [5.643, 7.14, 6.169], [7.098, 10.354, 5.894], [4.746, 2.479, 10.662], [3.986, 8.373, 10.324], [0.276, 7.023, 7.498], [9.467, 10.416, 11.245], [5.062, 6.443, 12.699], [0.235, 2.954, 9.259], [8.124, 0.929, 5.232], [10.382, 7.35, 10.919], [0.724, 8.916, 14.741], [0.432, 1.861, 23.337], [0.433, 7.116, 23.335], [5.685, 3.014, 23.759], [0.066, 5.87, 19.126], [6.995, 3.123, 16.272], [9.186, 8.265, 23.76], [9.183, 9.701, 22.231], [7.854, 2.11, 19.948], [2.597, 7.437, 16.271], [2.178, 8.263, 23.761], [7.432, 7.117, 23.34], [7.432, 0.612, 21.751], [3.932, 0.611, 21.748], [2.183, 4.45, 22.238], [5.683, 8.265, 23.768], [9.183, 5.823, 23.709], [2.438, 4.415, 20.201], [1.904, 0.097, 16.781], [5.887, 9.578, 20.165], [1.031, 0.576, 15.113], [0.486, 7.812, 19.733], [4.606, 3.039, 18.738], [8.976, 3.873, 20.138], [7.436, 3.338, 21.944], [3.933, 5.863, 21.753], [0.436, 5.854, 21.756], [8.491, 3.404, 14.996], [0.434, 3.328, 21.946], [3.932, 7.114, 23.34], [5.68, 0.574, 23.705], [2.182, 9.699, 22.23], [8.872, 0.813, 18.85], [0.432, 8.578, 21.937], [2.185, 5.821, 23.71], [5.684, 4.454, 22.234], [0.341, 6.122, 15.363], [1.687, 0.724, 18.633], [6.037, 1.867, 19.416], [5.682, 9.702, 22.236], [9.186, 4.452, 22.237], [3.964, 5.981, 19.669], [3.487, 1.395, 18.757], [5.027, 3.14, 16.742], [8.353, 10.496, 17.153], [5.355, 4.431, 19.989], [2.181, 3.01, 23.767], [5.658, 1.101, 12.565], [3.933, 3.337, 21.949], [0.074, 0.546, 12.257], [7.755, 3.218, 18.058], [1.386, 4.388, 18.565], [3.316, 4.788, 17.949], [9.182, 0.571, 23.704], [3.934, 8.585, 21.951], [0.432, 0.604, 21.752], [7.204, 8.94, 17.798], [9.148, 8.69, 20.115], [7.432, 5.864, 21.756], [7.957, 6.691, 18.478], [7.167, 8.16, 19.768], [9.183, 3.013, 23.764], [5.681, 5.823, 23.708], [1.618, 9.642, 19.868], [7.433, 1.868, 23.333], [8.828, 4.926, 18.465], [7.432, 8.585, 21.949], [2.181, 0.569, 23.702], [3.932, 1.864, 23.334], [10.33, 4.018, 15.15], [0.926, 2.508, 18.734], [6.946, 1.105, 16.408], [9.675, 0.345, 15.776], [5.143, 0.165, 17.574], [7.087, 5.316, 16.508], [10.231, 4.36, 17.166], [7.053, 7.16, 16.719], [3.867, 9.096, 19.385], [5.471, 7.117, 19.11], [0.228, 8.204, 17.633], [9.035, 8.528, 13.678], [1.157, 2.566, 15.437], [2.388, 7.168, 19.569], [0.417, 4.119, 13.26], [7.999, 4.959, 12.614], [5.534, 7.6, 16.029], [0.926, 7.678, 16.023], [4.153, 5.696, 16.016], [3.389, 3.027, 14.945]]}, "structure_after_r2SCAN": {"cell_angstrom": [10.5, 10.5, 29.0], "elements": "O O O O O O Si O O O O Si O Si O O O O O O Si Si O O O Si O O Si Si O O Si O O O Si Si O O O Si O Si O Si O O O O O Si Si Si O O Si Si O Si O Si O Si O O O Si O O O Si O Hf Hf O O Hf O Hf Hf O O Hf O O Hf O O O O O Hf Hf Hf O O O O O O Hf O Hf O O O Hf O Hf O Hf Hf Hf O O Hf O O O O O O Hf O O O O O O O O Hf O O O Hf Hf O O Hf Hf O O O Ag O O Mo Ag O O Ag O O O Ag O Mo Ag Ag", "tags": "01110010100100101010101110010100001011001011010001100111001001001101110112221122112222222111111122212222122211122111112121111222112112212122211111111111111111111", "positions_angstrom": [[5.513, 0.102, 5.545], [9.642, 0.587, 9.794], [10.493, 6.339, 12.238], [6.257, 7.168, 10.396], [1.048, 9.253, 6.309], [4.401, 6.578, 8.434], [4.321, 3.643, 9.648], [0.268, 1.223, 5.504], [2.375, 0.542, 13.386], [9.171, 1.807, 7.49], [7.974, 6.078, 5.376], [5.687, 2.674, 11.939], [6.774, 4.021, 6.354], [9.333, 6.546, 8.118], [7.127, 3.184, 11.62], [2.059, 8.61, 8.623], [9.721, 8.775, 11.127], [5.366, 3.629, 8.436], [9.571, 6.618, 9.722], [2.837, 3.448, 8.996], [5.123, 7.679, 9.37], [8.251, 4.642, 6.155], [4.26, 4.955, 10.64], [7.673, 7.063, 12.682], [4.771, 3.748, 12.912], [6.03, 10.327, 8.56], [4.247, 4.987, 6.392], [6.312, 0.111, 10.116], [10.263, 1.562, 8.643], [2.445, 8.698, 10.16], [8.074, 7.434, 7.563], [4.642, 2.486, 6.137], [9.298, 1.867, 5.87], [9.106, 3.44, 5.433], [8.091, 0.081, 11.972], [2.879, 0.58, 6.044], [6.484, 10.452, 11.731], [1.131, 5.14, 12.289], [4.71, 0.629, 8.019], [7.489, 8.835, 5.449], [8.336, 7.707, 15.635], [4.408, 0.924, 6.429], [1.497, 7.571, 10.796], [1.74, 0.735, 11.922], [7.22, 0.104, 7.506], [4.19, 5.176, 12.251], [5.75, 8.758, 8.322], [9.016, 5.047, 7.544], [2.831, 7.26, 6.488], [1.908, 2.18, 11.208], [2.182, 10.138, 10.82], [1.318, 0.357, 6.425], [1.547, 7.996, 7.215], [1.596, 3.288, 10.051], [2.672, 5.436, 12.823], [1.335, 4.706, 10.746], [7.268, 7.373, 6.13], [4.265, 6.544, 6.812], [5.969, 9.022, 12.272], [5.257, 3.793, 6.823], [1.049, 0.831, 7.962], [6.271, 7.42, 12.028], [5.643, 7.14, 6.169], [7.098, 10.354, 5.894], [4.716, 2.443, 10.644], [4.0, 8.354, 10.33], [0.276, 7.023, 7.498], [9.507, 10.385, 11.235], [5.056, 6.482, 12.639], [0.234, 2.944, 9.282], [8.124, 0.929, 5.232], [10.403, 7.316, 10.934], [0.867, 8.421, 14.597], [0.095, 1.282, 23.08], [0.095, 6.536, 23.078], [5.348, 2.435, 23.501], [-0.199, 5.306, 18.72], [7.004, 2.188, 15.821], [8.849, 7.686, 23.502], [8.846, 9.121, 21.974], [7.675, 1.447, 19.64], [2.408, 6.796, 16.314], [1.84, 7.684, 23.504], [7.095, 6.538, 23.083], [7.095, 0.032, 21.493], [3.594, 0.032, 21.491], [1.845, 3.87, 21.981], [5.346, 7.686, 23.51], [8.846, 5.244, 23.451], [1.989, 3.95, 19.967], [1.698, -0.353, 16.657], [5.602, 9.014, 19.894], [0.956, 0.12, 14.937], [0.2, 7.2, 19.512], [4.679, 2.558, 18.196], [8.657, 3.27, 19.826], [7.099, 2.758, 21.686], [3.595, 5.283, 21.496], [0.098, 5.275, 21.498], [8.427, 2.688, 14.573], [0.097, 2.749, 21.689], [3.595, 6.534, 23.082], [5.342, -0.006, 23.448], [1.844, 9.119, 21.973], [8.618, 0.117, 18.528], [0.095, 7.999, 21.68], [1.848, 5.242, 23.452], [5.347, 3.875, 21.977], [0.072, 5.71, 15.324], [1.662, 0.214, 18.528], [5.864, 1.26, 19.143], [5.345, 9.123, 21.979], [8.849, 3.873, 21.98], [3.601, 5.326, 19.438], [3.364, 1.131, 18.347], [5.107, 2.743, 16.143], [8.355, 9.609, 16.852], [5.042, 3.805, 19.704], [1.843, 2.431, 23.509], [5.743, 1.142, 12.573], [3.596, 2.757, 21.692], [0.135, 0.472, 12.258], [7.466, 2.602, 17.683], [1.155, 3.686, 18.268], [3.108, 4.079, 17.692], [8.844, -0.008, 23.446], [3.596, 8.006, 21.693], [0.095, 0.025, 21.495], [6.933, 8.253, 17.61], [8.837, 8.002, 19.864], [7.094, 5.284, 21.498], [7.524, 5.981, 18.265], [6.829, 7.502, 19.574], [8.846, 2.434, 23.506], [5.343, 5.244, 23.451], [1.413, 9.077, 19.7], [7.096, 1.288, 23.076], [8.6, 4.304, 18.118], [7.094, 8.006, 21.692], [1.844, -0.011, 23.445], [3.594, 1.284, 23.077], [10.134, 3.556, 14.905], [0.65, 1.842, 18.631], [6.92, 0.246, 16.103], [9.572, -0.22, 15.412], [5.187, -0.478, 17.656], [7.738, 4.889, 16.103], [10.052, 3.601, 16.915], [7.17, 6.594, 16.42], [3.572, 8.451, 19.108], [5.122, 6.496, 19.179], [-0.038, 7.852, 17.451], [8.965, 8.648, 13.622], [0.953, 2.107, 15.161], [2.088, 6.59, 19.257], [0.484, 3.994, 13.168], [7.893, 4.983, 12.274], [5.592, 6.621, 15.742], [0.794, 7.22, 15.922], [3.938, 5.052, 15.708], [3.312, 2.454, 14.596]]}, "run_times": ["melt and quench of 2 cells with the learned potential PET-MAD, 64 runs (161 atoms): 1,907 to 6,423 s each on 4 vCPUs (AMD EPYC, Intel Xeon).", "r²SCAN relaxation, 124 runs (161 atoms): 119 to 1,151 s each on 16 vCPUs (AMD EPYC, Intel Xeon).", "HSE06 single point, 4 runs (161 atoms): 482 to 932 s each on 16 vCPUs (AMD EPYC, Intel Xeon)."]}